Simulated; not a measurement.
{"formula": "NiHfBr6", "space_group": "P-31c", "property": "effective masses", "method": {"name": "r²SCAN+U+rVV10 without spin–orbit coupling or phonons, as the bare bands' conductivity masses, averaged over each edge's carriers at 300 K", "program": "The DFT code and BoltzTraP2 26.3.1"}, "notes": ["A carrier's mass is the harmonic mean over directions.", "The distance to the next band is the least at one k-point, among the states within 0.1 eV of the edge.", "The moments are held in their order, which a real crystal may have lost at 300 K. Another order, even of nearly the same energy, can halve or double a heavy mass.", "Values are capped at 50 mₑ. A heavier mass is only rough, and the interpolation's noise can make it far too light.", "These masses can depend strongly on the U, and with the same U two codes differed by a quarter in one of our tests. Real carriers in such a crystal may hop as small polarons, which are left out.", "Coordinates of k are in the reciprocal axes of the conventional cell.", "The remaining notes are on the crystal's structure and ground state.", "In our tests on five chlorides and bromides, the gap in r²SCAN with a U was up to 1.5 eV too narrow.", "With spin–orbit coupling a gap in r²SCAN+U+rVV10 is usually too narrow, so it needn't be nearer the real one than the gap without.", "r²SCAN+U+rVV10 can choose the wrong magnetic order, or give one to a crystal that really has none."], "caution": "Some of these results are doubtful; see the notes after them.", "structure": {"cell": {"a": 6.492, "c": 12.44}, "sites": [["Ni", "2a", 0, 0, 0.25], ["Hf", "2c", "1/3", "2/3", 0.25], ["Br", "12i", 0.0135, 0.3284, 0.13]], "relaxed_in": "r²SCAN+U+rVV10 (U = 2.4 eV on Ni)", "starting_structure": "a calculated one, made by putting other elements into a structure from the Materials Project or the Crystallography Open Database and relaxing it with the learned potential PET-OMat"}, "values": {"electron_mass_mₑ": 38, "electron_masses_by_direction_mₑ": {"in the ab plane": 27, "along c": "over 50"}, "electron_density_of_states_mass_mₑ": 24, "effective_density_of_conduction_states_at_300_K_per_cm3": 2.9e+21, "conduction_bottom_at": "near k = (0.2, 0.2, 0.17)", "distance_to_the_next_conduction_band_of_its_spin_eV": 0.0, "hole_mass_mₑ": 3.1, "hole_masses_by_direction_mₑ": {"in the ab plane": 2.2, "along c": 13}, "hole_density_of_states_mass_mₑ": 10, "effective_density_of_valence_states_at_300_K_per_cm3": 8.3e+20, "valence_top_at": "near k = (0.33, 0.33, 0.48)", "distance_to_the_next_valence_band_of_its_spin_eV": 0.0}, "ground_state": {"method": "r²SCAN+U+rVV10", "program": "dft", "energy_above_hull_meV_per_atom": 0, "magnetic_order": "antiferromagnetic"}, "notes_on_the_results": {"notes": ["Electrons, whose edge lies at a point near k = (0.2, 0.2, 0.17): 27.4 mₑ in the ab plane and 150 along c, with a harmonic mean of 37.6. Their density-of-states mass, with all bands and valleys, is 23.7 mₑ. At the edge's own wavevector, the next band of its spin lies 0.07 eV higher. Among the states within 0.1 eV of the edge, that vertical distance falls to zero.", "HSE06 puts the conduction bottom at M, so the electrons' masses may differ from these.", "HSE06 puts the valence top near k = (0.12, 0.12, 0.11), so the holes' masses may differ from these."], "on_the_method": {"known_error": "We have no test on magnets or on bands as narrow as its electrons' and holes', whose masses depend strongly on the functional and the U, and whose real carriers often hop as small polarons."}}, "run_times": {"this_property": ["r²SCAN+U+rVV10 single point with band energies, 7 runs (16 atoms, 108 k-points, spin-polarised): from 23 s (bands at 1 k-point) to 5.5 min (bands at 320 k-points) on 16 vCPUs, summing to 15 min.", "BoltzTraP2, band interpolation and Boltzmann transport (16 atoms, 22 bands, 391 irreducible k-points): 15 s on 4 vCPUs (AMD EPYC).", "Together these used 4.0 vCPU-hours."]}}